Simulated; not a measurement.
{"formula": "PaRhIn5", "space_group": "P4/mmm", "property": "orbital make-up of the electronic states", "method": {"name": "r²SCAN, with Löwdin's projections of the states", "program": "our DFT code", "known_error": "In our tests on 61 crystals, our DFT code and VASP agreed within 0.05 eV on a centre and 1 point on a share nine times in ten, but another choice of orbitals often changes a share by 10 to 60% of itself, and typically moves a centre by 0.1 eV, or by 0.3 for an early metal's d and 0.7 for a metal's p."}, "notes": ["Our DFT code projects the states on free atoms' orbitals, made orthogonal by Löwdin's method, and our own script averages over energy, so counts and shares are approximate.", "A shell's centre is the mean energy of the middle 80% of its filled states, over all its element's atoms, and its marks are the means around their 10% and 90% points. Its count includes its share of the bonds, so a formally empty shell has one too.", "Energies are from the Fermi level, and states are counted down to −12 eV, or −17 for Pa 6d, In 5s and In 5p. A shell may have gaps between its marks, so its centre is a mean and needn't be a level. Weight in a distant band can pull a mark far out, and the centre too.", "In reality the 5f states of Pa are much changed by spin–orbit coupling and by correlation, which are left out, so their figures are only a rough guide.", "Densities of states are of both spins, and are converged to about 5%, except beside narrow peaks and in dips. Those at the Fermi level are averaged over about 0.1 eV, so beside a steep edge they take in its tail.", "The rest of the states lies in shells that aren't named, such as most elements' outer s, or in no orbital, as between the atoms. Most metals' empty p shells aren't projected on, so their neighbours' counts and shares take in part of that weight.", "The d shell of Pa is wide enough to take in part of the neighbours' states, so its weight in the filled states and at the Fermi level can be too high.", "These states are calculated without spin–orbit coupling, which would split In 5p.", "The remaining notes are on the crystal's structure and ground state.", "Few compounds of Pa have been made, so a missing competing phase is likelier than usual.", "A partly filled 5f shell has several states in r²SCAN, and a calculation can end in one that is up to 0.1 eV per atom above the lowest, with another gap and another ranking of the magnetic orders. In our tests, r²SCAN's volumes for metals with moments on uranium, plutonium or americium ran from 6% too small to 15% too large.", "The ground state's moments on protactinium are the spins alone, without the orbital moments that spin–orbit coupling brings. The real moments on protactinium, and their order, may be quite different, and in many such metals they vanish.", "DFT can miss strong correlation in the 5f bands of protactinium, so the real states at the Fermi level may be quite different.", "r²SCAN can give a metal moments that are too large, or that the real one lacks, and can choose the wrong order."], "values": {"filled_shells": {"Pa 6d": {"electrons_per_atom": 3.3, "centre_eV": -2.76, "lower_mark_eV": -6.4, "upper_mark_eV": -0.7}, "Pa 5f": {"electrons_per_atom": 1.7, "centre_eV": -0.54, "lower_mark_eV": -2.2, "upper_mark_eV": -0.1}, "Rh 4d": {"electrons_per_atom": 8.4, "centre_eV": -2.47, "lower_mark_eV": -4.1, "upper_mark_eV": -1.3}, "In 5s": {"electrons_per_atom": 1.0, "centre_eV": -5.72, "lower_mark_eV": -8.3, "upper_mark_eV": -2.4}, "In 5p": {"electrons_per_atom": 1.8, "centre_eV": -3.13, "lower_mark_eV": -7.1, "upper_mark_eV": -0.7}}, "states_at_the_fermi_level_per_eV_per_atom": 0.59, "mean_states_per_eV_per_atom_in_ranges_from_the_fermi_level": {"−1.5 to 0 eV": 0.59, "−0.3 to 0 eV": 0.7, "0 to 0.3 eV": 0.52, "0 to 1.5 eV": 1.09}, "shares_at_the_fermi_level_percent": {"Pa 5f": 52, "In 5p": 25, "Pa 6d": 9, "Rh 4d": 6, "In 5s": 5, "the rest": 2}, "states_at_the_fermi_level_per_eV_per_atom_of_its_element": {"Pa 6d": 0.37, "Pa 5f": 2.16, "Rh 4d": 0.27, "In 5s": 0.04, "In 5p": 0.21}}, "structure": {"cell": {"a": 4.661, "c": 7.434}, "sites": [["Pa", "1a", 0, 0, 0], ["Rh", "1b", 0, 0, 0.5], ["In", "1c", 0.5, 0.5, 0], ["In", "4i", 0, 0.5, 0.3022]], "relaxed_in": "r²SCAN", "starting_structure": "a calculated one from the Open Quantum Materials Database"}, "ground_state": {"method": "r²SCAN", "program": "our DFT code", "energy_above_hull_meV_per_atom": 0, "magnetic_order": "antiferromagnetic"}, "notes_on_the_results": {"notes": ["Within 1.5 eV of the Fermi level the density of states, per eV and atom and averaged over about 0.1 eV, is highest (2.09) at +1.25 eV. Within 1.5 eV of the Fermi level it is lowest (0.47) at −0.70 eV."]}, "run_times": {"this_property": ["Our DFT code, r²SCAN single point with density of states (14 atoms, 180 k-points, 900-point k-mesh for the density of states, spin-polarised): 61 s on 16 vCPUs (Intel Xeon)."]}}